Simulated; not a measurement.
{"material": "amorphous SiO₂/largely crystalline HfO₂ with an oxide layer of 50% Ra and 50% Zr, at 10.9×10¹⁴ cations/cm²", "family": "thinner and thicker dipole layers between amorphous silica and largely crystalline hafnia", "design": {"dopant": "Ra", "codopant": "Zr", "share": 50, "cations": 12}, "added_cations_1e14_per_cm2": {"Ra": 5.44, "Zr": 5.44}, "method": "Learned potentials made this structure. NEP89 quenched the two films, and PET-MAD relaxed them, and then, with every mass set to 25 u, melted the middle of the stack at 5000 K, held it at 3200 K for 4.5 ps, cooled it to 1400 K in 9 ps and then to 100 K, and relaxed it. r²SCAN at 500 eV (PAW, Γ point, dipole correction) then relaxed it for up to 12 steps, towards 0.12 eV/Å. Atoms tagged 0 stayed where the potentials put them, and those tagged 2 moved as one body. The undoped stacks' and crystalline oxides' values were calculated beforehand in the DFT code, with the same PAW files. A threshold shift is the vacuum step of a blank, which is the same stack with a layer of HfO₂, less this stack's. The blank's layer has as many cations as this one. What HSE06 adds to the blank is taken from a blank with eight. No cell was tested for whether bonds still join the silica to the hafnia.", "check_against_measurements": "At this dose the method failed its check. With La, Al and Y, mean shifts from the blank were 0.37 V off, where predicting no shift gives 0.29, though the three came out in the measured order. From the stack with no layer, which wasn't the check's zero, they were 0.20 V off. The measured values were interpolated or scaled from other doses, and the other elements and quantities are unchecked at this one. No measured shift was compared for Ra. No measured shift was compared for Zr.", "limits": "There is no silicon channel, gate metal or fixed charge, and the layer was put at the interface by hand. The potentials have no explicit long-range electrostatics. PET-MAD's energies favour large dipoles more than r²SCAN's do, so it probably exaggerates differences between layers. The slab's free faces can set its gap. The melt's height is fixed by an assumed volume for each oxide, which the added thickness mostly repeats.", "note": "This is one small glass. Its step scatters from glass to glass by 0.6 to 1.2 V, depending on the layer, so only the mean of many is a prediction. A state's shares are as the DFT code divides it among the atoms, and another division would give other shares.", "zero_of_the_shifts": "The blank only adds HfO₂ to HfO₂, which should shift nothing, yet its vacuum step lies 0.41 ± 0.05 V from that of the stack with no layer, for an unknown cause. So the zero of these shifts is unsure by about that much, and those from the blank were mostly more negative than the measured ones.", "threshold_shift_of_all_cells_V": {"mean": -0.946, "standard_error": 0.072, "cells": 127, "mean_from_the_stack_with_no_layer": -0.534}, "r2SCAN": {"vacuum_step_hafnia_less_silica_eV": -0.878, "slab_gap_eV": 4.169, "highest_filled_state_shares": {"O": 0.93, "Si": 0.01, "Hf": 0.01, "Zr": 0.01, "Ra": 0.04}, "lowest_empty_state_shares": {"O": 0.39, "Si": 0.0, "Hf": 0.61, "Zr": 0.0, "Ra": 0.0}, "threshold_shift_V": -0.56, "largest_force_left_eV_per_angstrom": 0.101, "dopants": {"Ra": {"effective_coordination_number": 6.32, "oxygen_bond_angstrom": 2.833, "share_of_its_oxygens_on_Si": 0.26, "share_of_its_oxygens_on_Hf": 0.41}, "Zr": {"effective_coordination_number": 4.57, "oxygen_bond_angstrom": 2.047, "share_of_its_oxygens_on_Si": 0.27, "share_of_its_oxygens_on_Hf": 0.32}}, "Si_O_Si_bridges": 44, "oxygens_on_one_Si": 8, "O_O_bonds": 0}, "structure_from_the_learned_potentials": {"cell_angstrom": [10.5, 10.5, 31.0], "elements": "O Si Si O O Si Si O O Si O O O O O O Si Si O O O O O Si O O O O O Si O O Si Si Si O O O O O Si O Si O O Si O Si O O O O O O Si Si Si O Si O Si O O O O O Si Si Si O O O O O Hf O O O O O Hf O Hf O Hf O O O O Hf O O O O O Hf O Hf Hf O Hf O O Hf Hf O O O O Hf O O Hf O O Hf Hf O Hf Hf O Hf Hf O O O Hf O O O O Hf O Hf O O Hf Hf O O O O O O Zr O O O O Zr Ra O O O O O Zr Ra O O Ra Ra O O Ra Zr O O O O Zr Zr O Ra", "tags": "100010010110110111110011000011111010011100101100100110011100101100100111222212212121221211222221122221211212112212211212111111212112211222111111111111111111111111111111111111", "positions_angstrom": [[1.535, 3.079, 10.563], [0.858, 0.258, 6.451], [0.683, 7.931, 6.103], [0.767, 7.976, 7.733], [7.481, 2.08, 13.216], [5.648, 7.048, 6.358], [1.409, 3.101, 6.516], [3.752, 8.808, 15.211], [6.904, 7.275, 5.306], [4.131, 1.166, 11.062], [0.91, 7.73, 11.865], [8.52, 2.298, 7.979], [5.462, 1.985, 11.489], [6.974, 10.343, 11.898], [2.857, 6.079, 7.823], [4.556, 10.092, 11.062], [2.947, 7.872, 14.121], [6.974, 1.492, 11.811], [9.644, 6.59, 10.523], [2.155, 8.946, 9.915], [10.346, 3.455, 6.258], [1.143, 9.414, 5.569], [3.024, 1.644, 12.18], [9.961, 8.037, 11.155], [4.306, 6.373, 5.702], [8.108, 4.556, 6.757], [7.948, 8.412, 7.39], [8.141, 2.042, 5.506], [9.157, 8.297, 12.529], [8.105, 2.977, 9.416], [2.73, 4.352, 12.508], [2.706, 6.492, 10.448], [6.537, 6.461, 10.414], [8.178, 8.204, 5.769], [6.048, 9.426, 10.909], [1.36, 10.481, 7.974], [1.685, 6.778, 5.575], [3.517, 1.607, 9.627], [6.444, 9.6, 9.366], [3.216, 8.269, 12.522], [8.206, 0.493, 6.059], [6.148, 6.028, 7.506], [1.988, 2.974, 12.088], [6.993, 0.261, 7.154], [1.371, 7.905, 14.536], [2.355, 7.897, 11.16], [1.627, 2.932, 8.103], [8.802, 3.104, 6.582], [10.13, 9.107, 9.902], [5.395, 8.51, 7.087], [6.852, 3.969, 9.008], [9.157, 4.018, 10.128], [5.076, 6.191, 9.787], [9.749, 0.4, 6.573], [2.838, 5.842, 6.229], [2.594, 2.928, 9.36], [8.923, 5.285, 11.152], [7.308, 5.489, 11.477], [6.639, 9.308, 7.822], [1.596, 1.596, 5.883], [3.593, 4.751, 13.848], [2.412, 4.269, 5.943], [6.324, 7.876, 11.228], [7.841, 1.829, 10.494], [9.667, 7.594, 5.58], [8.064, 9.692, 5.064], [3.582, 5.776, 9.293], [0.899, 9.18, 8.824], [7.376, 5.182, 8.074], [7.669, 6.354, 9.205], [0.766, 2.57, 13.004], [3.608, 4.169, 9.372], [4.602, 6.491, 24.124], [4.272, 8.241, 25.935], [3.124, 9.991, 25.509], [7.081, 4.741, 25.889], [8.604, 2.98, 20.182], [9.525, 8.244, 25.932], [7.124, 9.994, 23.93], [0.692, 3.069, 20.193], [0.46, 1.241, 24.403], [2.049, 10.34, 17.325], [5.716, 4.74, 24.411], [5.997, 1.239, 22.281], [3.126, 2.991, 25.507], [1.829, 4.746, 25.885], [3.226, 4.516, 21.676], [7.13, 6.485, 23.928], [6.831, 1.68, 17.799], [7.516, 9.977, 21.826], [4.6, 2.991, 24.116], [4.598, 9.994, 24.125], [9.851, 6.495, 24.12], [1.827, 1.241, 25.875], [9.524, 4.746, 25.936], [1.962, 10.094, 21.847], [2.671, 7.74, 17.887], [8.38, 6.492, 25.512], [5.715, 1.243, 24.414], [9.522, 1.237, 25.931], [8.378, 2.992, 25.518], [8.499, 10.373, 19.834], [1.874, 2.995, 23.923], [2.038, 2.896, 21.782], [4.8, 4.842, 20.453], [7.13, 2.992, 23.931], [5.895, 8.203, 22.226], [9.85, 2.995, 24.127], [0.641, 1.264, 22.227], [9.834, 1.337, 20.452], [9.844, 9.991, 24.114], [7.083, 8.241, 25.881], [9.93, 4.737, 20.379], [1.874, 9.988, 23.922], [1.879, 6.491, 23.923], [7.252, 2.978, 21.776], [7.36, 6.571, 21.883], [4.269, 1.246, 25.935], [4.966, 8.183, 20.349], [3.126, 6.49, 25.51], [0.724, 4.693, 22.268], [4.611, 1.071, 20.718], [1.961, 6.322, 21.762], [6.214, 6.437, 20.174], [1.203, 8.222, 22.169], [8.471, 8.202, 21.641], [0.465, 4.745, 24.408], [8.51, 4.94, 21.779], [1.831, 8.243, 25.88], [9.624, 5.101, 12.604], [1.001, 10.473, 20.1], [8.378, 9.991, 25.511], [7.08, 1.246, 25.89], [1.816, 1.376, 18.583], [6.009, 4.738, 22.242], [4.271, 4.737, 25.93], [0.464, 8.245, 24.404], [5.712, 8.242, 24.411], [8.018, 4.073, 14.911], [5.717, 2.898, 20.376], [9.133, 5.511, 18.737], [8.5, 1.239, 22.043], [6.08, 10.022, 20.39], [3.254, 1.218, 22.244], [4.923, 2.593, 17.48], [4.407, 4.434, 18.574], [3.052, 2.199, 20.019], [3.637, 6.733, 20.656], [7.811, 9.284, 17.105], [6.2, 3.257, 14.636], [8.483, 10.05, 14.624], [2.79, 2.519, 17.292], [10.355, 1.445, 18.367], [3.565, 9.623, 20.716], [5.16, 4.508, 13.54], [9.011, 7.421, 15.259], [6.853, 10.324, 18.425], [7.079, 6.536, 17.014], [9.949, 1.905, 15.253], [3.077, 3.852, 15.054], [2.226, 5.211, 17.136], [8.808, 3.194, 17.376], [4.589, 0.576, 18.439], [5.984, 4.052, 16.497], [2.289, 1.268, 14.945], [3.686, 9.178, 17.264], [5.135, 1.78, 15.555], [5.402, 8.519, 18.342], [0.201, 5.042, 14.996], [3.45, 6.329, 14.288], [9.771, 3.508, 14.115], [10.233, 6.791, 13.971], [0.846, 6.209, 20.138], [0.014, 8.396, 18.664]]}, "structure_after_r2SCAN": {"cell_angstrom": [10.5, 10.5, 31.0], "elements": "O Si Si O O Si Si O O Si O O O O O O Si Si O O O O O Si O O O O O Si O O Si Si Si O O O O O Si O Si O O Si O Si O O O O O O Si Si Si O Si O Si O O O O O Si Si Si O O O O O Hf O O O O O Hf O Hf O Hf O O O O Hf O O O O O Hf O Hf Hf O Hf O O Hf Hf O O O O Hf O O Hf O O Hf Hf O Hf Hf O Hf Hf O O O Hf O O O O Hf O Hf O O Hf Hf O O O O O O Zr O O O O Zr Ra O O O O O Zr Ra O O Ra Ra O O Ra Zr O O O O Zr Zr O Ra", "tags": "100010010110110111110011000011111010011100101100100110011100101100100111222212212121221211222221122221211212112212211212111111212112211222111111111111111111111111111111111111", "positions_angstrom": [[1.496, 2.961, 10.556], [0.858, 0.258, 6.451], [0.683, 7.931, 6.103], [0.767, 7.976, 7.733], [7.508, 1.993, 13.187], [5.648, 7.048, 6.358], [1.409, 3.101, 6.516], [3.755, 8.518, 15.165], [6.904, 7.275, 5.306], [4.087, 1.076, 11.058], [0.897, 7.722, 11.817], [8.52, 2.298, 7.979], [5.41, 1.889, 11.538], [6.949, 10.276, 11.89], [2.857, 6.079, 7.823], [4.524, 10.004, 11.035], [2.918, 7.626, 14.082], [6.944, 1.423, 11.804], [9.67, 6.506, 10.515], [2.167, 8.906, 9.889], [10.346, 3.455, 6.258], [1.143, 9.414, 5.569], [2.939, 1.46, 12.153], [9.937, 7.98, 11.132], [4.306, 6.373, 5.702], [8.108, 4.556, 6.757], [7.948, 8.412, 7.39], [8.141, 2.042, 5.506], [9.098, 8.195, 12.474], [8.081, 2.952, 9.415], [2.701, 4.137, 12.514], [2.66, 6.427, 10.424], [6.518, 6.412, 10.402], [8.178, 8.204, 5.769], [6.024, 9.366, 10.901], [1.36, 10.481, 7.974], [1.685, 6.778, 5.575], [3.526, 1.563, 9.613], [6.449, 9.571, 9.365], [3.234, 8.09, 12.501], [8.206, 0.493, 6.059], [6.148, 6.028, 7.506], [1.906, 2.795, 12.096], [6.993, 0.261, 7.154], [1.343, 7.746, 14.447], [2.345, 7.839, 11.136], [1.627, 2.932, 8.103], [8.802, 3.104, 6.582], [10.121, 9.072, 9.88], [5.395, 8.51, 7.087], [6.852, 3.969, 9.008], [9.15, 3.971, 10.101], [5.061, 6.135, 9.767], [9.749, 0.4, 6.573], [2.838, 5.842, 6.229], [2.577, 2.874, 9.376], [8.912, 5.221, 11.143], [7.291, 5.43, 11.442], [6.639, 9.308, 7.822], [1.596, 1.596, 5.883], [3.544, 4.498, 13.873], [2.412, 4.269, 5.943], [6.275, 7.817, 11.208], [7.766, 1.792, 10.462], [9.667, 7.594, 5.58], [8.064, 9.692, 5.064], [3.56, 5.725, 9.293], [0.899, 9.18, 8.824], [7.376, 5.182, 8.074], [7.665, 6.356, 9.196], [0.67, 2.392, 12.982], [3.581, 4.123, 9.37], [4.526, 5.769, 24.089], [4.196, 7.519, 25.9], [3.047, 9.269, 25.474], [7.005, 4.019, 25.854], [8.506, 2.293, 20.175], [9.449, 7.522, 25.897], [7.047, 9.273, 23.894], [0.593, 2.373, 20.15], [0.384, 0.519, 24.368], [1.883, 9.719, 17.256], [5.64, 4.019, 24.375], [5.898, 0.522, 22.26], [3.05, 2.269, 25.472], [1.752, 4.025, 25.85], [3.125, 3.801, 21.629], [7.053, 5.763, 23.892], [6.638, 1.019, 17.724], [7.418, 9.271, 21.781], [4.523, 2.269, 24.081], [4.522, 9.272, 24.089], [9.775, 5.773, 24.084], [1.751, 0.519, 25.84], [9.448, 4.025, 25.9], [1.856, 9.378, 21.785], [2.593, 7.13, 17.827], [8.303, 5.77, 25.477], [5.638, 0.522, 24.379], [9.446, 0.515, 25.896], [8.302, 2.27, 25.482], [8.388, 9.668, 19.81], [1.798, 2.273, 23.888], [1.931, 2.188, 21.741], [4.699, 4.157, 20.418], [7.054, 2.27, 23.896], [5.801, 7.497, 22.189], [9.774, 2.273, 24.092], [0.54, 0.555, 22.198], [9.724, 0.627, 20.397], [9.768, 9.27, 24.079], [7.007, 7.519, 25.846], [9.856, 4.051, 20.354], [1.798, 9.266, 23.887], [1.802, 5.769, 23.887], [7.157, 2.273, 21.739], [7.254, 5.876, 21.837], [4.192, 0.524, 25.9], [4.886, 7.484, 20.271], [3.05, 5.768, 25.475], [0.635, 3.983, 22.242], [4.494, 0.374, 20.694], [1.878, 5.619, 21.711], [6.123, 5.742, 20.122], [1.118, 7.514, 22.155], [8.372, 7.498, 21.619], [0.389, 4.024, 24.373], [8.423, 4.269, 21.743], [1.755, 7.521, 25.844], [9.564, 4.945, 12.587], [0.901, 9.792, 20.058], [8.302, 9.269, 25.476], [7.004, 0.524, 25.855], [1.689, 0.738, 18.525], [5.918, 4.036, 22.22], [4.195, 4.015, 25.895], [0.388, 7.523, 24.369], [5.636, 7.521, 24.376], [7.911, 3.902, 14.983], [5.615, 2.196, 20.378], [9.121, 4.856, 18.714], [8.4, 0.529, 22.019], [5.968, 9.332, 20.364], [3.154, 0.5, 22.224], [4.785, 2.001, 17.389], [4.24, 3.722, 18.588], [2.926, 1.48, 20.012], [3.574, 6.043, 20.672], [7.757, 8.746, 17.09], [6.108, 2.998, 14.673], [8.315, 9.763, 14.603], [2.634, 1.911, 17.236], [10.221, 0.775, 18.34], [3.472, 8.906, 20.689], [5.132, 4.317, 13.588], [8.998, 7.187, 15.177], [6.725, 9.682, 18.393], [7.15, 6.021, 16.894], [9.844, 1.662, 15.181], [3.084, 3.535, 15.048], [1.991, 4.617, 17.194], [8.611, 2.585, 17.384], [4.414, -0.067, 18.401], [5.934, 3.527, 16.597], [2.172, 0.836, 14.853], [3.559, 8.617, 17.239], [5.028, 1.411, 15.414], [5.316, 7.9, 18.293], [0.151, 4.814, 14.949], [3.327, 6.07, 14.25], [9.632, 3.283, 14.11], [10.237, 6.566, 13.946], [0.791, 5.506, 20.102], [-0.118, 7.826, 18.509]]}, "run_times": ["melt and quench of 2 cells with the learned potential PET-MAD, 64 runs (174 atoms): 2,303 to 6,166 s each on 4 vCPUs (AMD EPYC, Intel Xeon).", "r²SCAN relaxation, 127 runs (174 atoms): 258 to 2,136 s each on 16 vCPUs (AMD EPYC, Intel Xeon).", "HSE06 single point, 4 runs (174 atoms): 678 to 1,135 s each on 16 vCPUs (AMD EPYC)."]}